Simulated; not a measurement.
{"formula": "RuSi", "space_group": "Pm-3m", "property": "vacancy", "of": {"defect": "Si vacancy", "charge": 0}, "method": {"name": "r²SCAN supercell, relaxed in a fixed cell", "program": "dft", "known_error": "In 25 pure metals the vacancy's energy was 0.3 eV from the measured one on average and up to 1.1 eV off; no alloy or metallic compound was checked, and of magnetic compounds only two oxides, whose O vacancies were 0.3 and 0.9 eV too high."}, "notes": ["The remaining notes are on the crystal's structure and ground state.", "A real form can lie above another if it is made at high pressure or temperature. DFT can also misrank two forms, as r²SCAN puts rutile above anatase, and hcp Co above bcc."], "values": {"formation_energy_with_its_atom_put_in_its_element_eV": null, "element_as": null, "change_of_net_moment_muB": null}, "structure": {"cell": {"a": 2.913}, "sites": [["Ru", "1a", 0, 0, 0], ["Si", "1b", 0.5, 0.5, 0.5]], "relaxed_in": "r²SCAN", "starting_structure": "a calculated one from the Materials Project"}, "ground_state": {"method": "r²SCAN", "program": "dft", "energy_above_hull_meV_per_atom": 10, "magnetic_order": "none"}, "notes_on_the_results": {"notes": ["Its energy isn't settled. The electrons or holes that it frees crowd the bands of so small a supercell, which can make its energy far too high. In a supercell of 64 atoms that repeats every 10.1 Å, the calculation gave 0.47 eV for the vacancy, against Si (space group Fd-3m). A lone vacancy's energy in this crystal may be very different, so nothing here counts as a value. A learned potential (PET-OMat) gave DFT its first guess.", "The remaining notes are on the crystal's structure and ground state.", "The crystal lies 10 meV per atom above another structure of this formula, one from the Materials Project in space group P2_13."]}, "run_times": {"this_property": ["The learned potential PET-OMat, relaxations of a supercell with a vacancy (63 atoms, 1 defect position): 19 s on 16 vCPUs (Intel Xeon).", "r²SCAN relaxation in a fixed cell, 2 runs (3×3×3 k-mesh, 4 steps): 18 s (64 atoms) and 20 s (63 atoms) on 16 vCPUs (AMD EPYC).", "r²SCAN single point, 3 runs (63 atoms): from 21 s (3×3×3 k-mesh, spin-polarised) to 35 s (6×6×6 k-mesh) on 16 vCPUs (AMD EPYC), summing to 80 s.", "r²SCAN single point, 3 runs: from 4 s (2 atoms, 864 k-points) to 35 s (63 atoms, 3×3×3 k-mesh) on 4 vCPUs (AMD EPYC), summing to 44 s.", "Together these used 39 vCPU-minutes.", "Its runs, timed or not, include those on the perfect crystal, but not any shared ones behind its element's energy."]}}